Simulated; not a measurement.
{"formula": "NbS2", "space_group": "R3m", "property": "shifts of the vibrations at Γ with pressure", "method": {"name": "harmonic modes at Γ, from force constants by displacements in r²SCAN+rVV10, in cells with 1% less and more volume, with the shape and atoms relaxed, in the same magnetic order", "program": "The DFT code, with our own scripts for the modes and their slopes", "known_error": "We haven't tested a magnet's slopes against measurement, but in 14 insulators without moments, half of 62 measured slopes, all under 10 cm⁻¹ per GPa, were met within 0.4."}, "notes": ["A Grüneisen parameter is −d ln ν/d ln V, and a slope is that times the frequency over the bulk modulus, both at zero pressure and 0 K.", "Polar modes are taken at their transverse frequencies.", "The magnetic order lowers the symmetry, and so splits some lines. Their means are given.", "In our tests, two codes' Grüneisen parameters differed by up to 0.15 for lines above 170 cm⁻¹, and mostly by up to 0.4 for those from 90 to 150, and none under 90 was compared.", "The remaining notes are on the crystal's structure and ground state.", "r²SCAN+rVV10 can choose the wrong magnetic order, or give one to a crystal that really has none."], "caution": "The crystal's structure or ground state is in some doubt; see the notes after the results.", "values": {"highest_mode_slope_cm-1_per_GPa": 4.7, "highest_mode_gruneisen_parameter": 0.46, "least_gruneisen_parameter_of_modes_from_50_cm-1": 0.17, "modes": [{"frequency_cm-1": 220, "symmetry": "E", "allowed_in": "Raman and infrared", "gruneisen_parameter": 0.63, "slope_cm-1_per_GPa": 3.7, "kinetic_energy_and_motion": "S 100%"}, {"frequency_cm-1": 323, "symmetry": "E", "allowed_in": "Raman and infrared", "gruneisen_parameter": 0.3, "slope_cm-1_per_GPa": 2.5, "kinetic_energy_and_motion": "S 59%, Nb 41%"}, {"frequency_cm-1": 384, "symmetry": "A1", "allowed_in": "Raman and infrared", "gruneisen_parameter": 0.17, "slope_cm-1_per_GPa": 1.7, "kinetic_energy_and_motion": "S 62%, Nb 38%; stretches Nb–S"}, {"frequency_cm-1": 387, "symmetry": "A1", "allowed_in": "Raman and infrared", "gruneisen_parameter": 0.46, "slope_cm-1_per_GPa": 4.7, "kinetic_energy_and_motion": "S 97%"}], "bulk_modulus_GPa": 38, "percent_change_of_axes_for_1_percent_of_volume": {"a": 0.12, "c": 0.76}}, "measured": ["Measured: bulk modulus 57 GPa (3-layer polytype, powder X-ray diffraction in a diamond anvil cell to 14 GPa)."], "structure": {"cell": {"a": 3.34, "c": 18.384}, "sites": [["Nb", "3a", 0, 0, 0], ["S", "3a", 0, 0, 0.2487], ["S", "3a", 0, 0, 0.4183]], "relaxed_in": "r²SCAN+rVV10", "starting_structure": "a calculated one from the Materials Project"}, "ground_state": {"method": "r²SCAN+rVV10", "program": "dft", "energy_above_hull_meV_per_atom": 0, "magnetic_order": "antiferromagnetic"}, "notes_on_the_results": {"notes": ["A separate calculation of its harmonic spectrum, by frozen waves, found no imaginary mode at its own wavevectors.", "The remaining notes are on the crystal's structure and ground state.", "In its magnetic order, a distortion shifts atoms by up to 0.01 Å, which is averaged out in the structure that is given.", "Calculated moments can open a gap as narrow as this crystal's in one that is really a metal, as r²SCAN's do in TaSe₂, though a real gap may also be wider."]}, "run_times": {"this_property": ["r²SCAN+rVV10 relaxation in a fixed cell, 7 runs (12 atoms, 180 k-points, spin-polarised): from 26 s (1 step) to 2.8 min (5 steps) on 16 vCPUs, summing to 9.8 min.", "r²SCAN+rVV10 finite-difference Γ-point phonons with their ground state, 3 runs (12 atoms, 180 k-points, spin-polarised): 19 to 32 min each on 16 vCPUs (AMD EPYC), summing to 72 min.", "Together these used 22 vCPU-hours."]}}